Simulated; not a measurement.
{"formula": "Na2BiScS4", "space_group": "P2/m", "property": "orbital make-up of the electronic states", "method": {"name": "r²SCAN, with Löwdin's projections of the states", "program": "our DFT code", "known_error": "In our tests on 61 crystals, our DFT code and VASP agreed within 0.05 eV on a centre and 1 point on a share nine times in ten, but another choice of orbitals often changes a share by 10 to 60% of itself, and typically moves a centre by 0.1 eV, or by 0.3 for an early metal's d and 0.7 for a metal's p."}, "notes": ["Our DFT code projects the states on free atoms' orbitals, made orthogonal by Löwdin's method, and our own script averages over energy, so counts and shares are approximate.", "A shell's centre is the mean energy of the middle 80% of its filled states, over all its element's atoms, and its marks are the means around their 10% and 90% points. Its count includes its share of the bonds, so a formally empty shell has one too.", "Energies are from the valence-band top, and states are counted down to −17 eV. A shell may have gaps between its marks, so its centre is a mean and needn't be a level. Weight in a distant band can pull a mark far out, and the centre too.", "The shares of the highest filled and the lowest empty state are means over any states that are degenerate with them. Those within 0.3 eV can differ, since a flatter band nearby can outweigh that state.", "The rest of the states lies in shells that aren't named, such as most elements' outer s, or in no orbital, as between the atoms. Most metals' empty p shells aren't projected on, so their neighbours' counts and shares take in part of that weight.", "The d shell of Sc is wide enough to take in part of the neighbours' states, so its weight in the filled states can be too high.", "These states are calculated without spin–orbit coupling, which would split Bi 6p.", "The remaining notes are on the crystal's structure and ground state.", "Without spin–orbit coupling, the gap in r²SCAN of a compound of Pb, Bi or Po can be far wider than the real one, as it is in PbTe and Bi₂Te₃.", "With spin–orbit coupling a gap in r²SCAN is usually too narrow, so it needn't be nearer the real one than the gap without."], "structure": {"cell": {"a": 6.835, "b": 3.898, "c": 6.996, "beta": 108.68}, "sites": [["Na", "1a", 0, 0, 0], ["Na", "1e", 0.5, 0.5, 0], ["Bi", "1f", 0, 0.5, 0.5], ["Sc", "1g", 0.5, 0, 0.5], ["S", "2m", 0.2635, 0, 0.7309], ["S", "2n", 0.2757, 0.5, 0.2799]], "relaxed_in": "r²SCAN", "starting_structure": "a calculated one from the Alexandria database"}, "values": {"filled_shells": {"Bi 6s": {"electrons_per_atom": 2.0, "centre_eV": -9.71, "lower_mark_eV": -13.6, "upper_mark_eV": -1.7}, "Bi 6p": {"electrons_per_atom": 2.1, "centre_eV": null, "lower_mark_eV": null, "upper_mark_eV": -2.4}, "Sc 3d": {"electrons_per_atom": 1.5, "centre_eV": null, "lower_mark_eV": null, "upper_mark_eV": -1.2}, "S 3p": {"electrons_per_atom": 4.9, "centre_eV": -2.2, "lower_mark_eV": -3.9, "upper_mark_eV": -0.9}}, "shares_within_0.3_eV_of_the_valence_band_top_percent": {"S 3p": 79, "Bi 6s": 14, "Sc 3d": 4, "Bi 6p": 1, "the rest": 2}, "shares_within_0.3_eV_of_the_conduction_band_bottom_percent": {"Sc 3d": 85, "S 3p": 6, "Bi 6p": 1, "the rest": 9}, "shares_of_the_highest_filled_state_percent": {"S 3p": 82, "Bi 6s": 15, "the rest": 3}, "shares_of_the_lowest_empty_state_percent": {"Sc 3d": 86, "S 3p": 3, "the rest": 11}}, "ground_state": {"method": "r²SCAN", "program": "our DFT code", "energy_above_hull_meV_per_atom": 19, "magnetic_order": "none"}, "notes_on_the_results": {"notes": ["Part of Bi 6p lies far down, among the s bands, which pull its lower mark down to −12.2 eV, and can pull its centre too, which comes out at −4.67 eV, so neither is given as a value.", "Part of Sc 3d lies far down, among the s bands, which pull its lower mark down to −9.2 eV, and can pull its centre too, which comes out at −2.71 eV, so neither is given as a value."]}, "run_times": {"this_property": ["Our DFT code, r²SCAN single point with density of states (8 atoms, 112 k-points, 1,134-point k-mesh for the density of states): 17 s on 16 vCPUs (Intel Xeon)."]}}